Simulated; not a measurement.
{"material": "amorphous Ti₀.₉Ta₀.₁O₁.₇₆N₀.₂ on 4H-SiC", "family": "amorphous insulators on GaN and silicon carbide", "design": {"channel": "4H-SiC", "host": "Ti", "guest": "Ta", "share": 0.1, "nitrogen": 0.1}, "what": "one cell of amorphous Ti₀.₉Ta₀.₁O₁.₇₆N₀.₂", "formula": "Ta4Ti32N8O62", "method": "Quenched from the melt with the learned potential PET-MAD, which also gave the vibrations, and relaxed with its cell in r²SCAN (our DFT code). The gap with vibrations is from one snapshot, so its difference from the gap at rest is noisy. A gap is at Γ. It passes over one filled level for every 20 anions, and up to as many empty ones that are spread over fewer than ten atoms. The number of empty levels that are passed over is 0 in r²SCAN, 0 in HSE06, and in dielectric-dependent PBE0 0 at rest and 3 in the snapshot. So those four gaps may not all end on the same level. With no empty level passed over in each, and the same filled ones, the gaps would be 2.90, 3.95, 4.19 and 3.75 eV. Our DFT code is version 0.2.0, and VASP is version 6.6.1, in our patched build r10. PET-MAD gives forces in two ways, as the gradient of its energy and by a quicker direct prediction, which needn't agree with it. This cell was quenched with the gradient, and the glasses in the method's own check against measurements with the direct forces. The optical permittivity is from r²SCAN in VASP.", "check_against_measurements": {"summary": "Barriers for holes were compared with 18 photoemission values from three groups, mostly of simple oxides on GaN. A change of insulator within one group's values was 0.63 eV off, against 1.03 eV for predicting no change, but among the metal oxides alone it was hardly better than predicting no change. Barriers for electrons failed the same check (1.6 eV off, no better than no change), and oxynitrides, the interface's own dipole and the other properties are unchecked.", "properties": {"barrier for holes": {"bar": "missed, with an error in a change of 0.63 eV, where 0.5 was allowed and predicting no change gives 1.03", "least_change_taken_as_resolved": "0.65 eV"}}, "failed": {"barrier for electrons": "an error in a change of 1.63 eV, against a bar of 0.50 and 1.60 for predicting no change"}}, "known_limit": "Against 12 measured cases on GaN and SiC, ten of this method's conduction edges were within about 0.8 eV, as often high as low. MgO's was about 3 eV too low, and that of an oxide of Al and Ti 1.5 eV too high. So a change in the barrier for electrons between insulators was no better than predicting none.", "caveats": ["By our own rule, a cell is partly crystallised if its cations' strongest Bragg peak is over half a perfect crystal's. Glassy ones have 0.15 to 0.4 of it, and some lie between.", "The hybrid's gaps of these glasses can miss those of real films by about 2 eV either way. Silica's is 9.9 eV against a measured 8.9 (Afanas'ev and Stesmans, 2000), and MgO's barriers on GaN are 2.3 eV for holes and 0.1 for electrons, against a measured 1.2 and 2.8 (Supardan and colleagues, 2019)."], "quench_ps": 13.8, "partly_crystallised": false, "density_g_cm3": 4.042, "optical_permittivity_zz": 5.237, "gap_ev": {"r2scan": 2.905, "hse06": 3.948, "dielectric_dependent_pbe0": 4.191, "dielectric_dependent_pbe0_with_vibrations": 4.157}, "cations": {"Ta": {"anions_around": 6.25, "median_bond_angstrom": 2.04}, "Ti": {"anions_around": 5.375, "median_bond_angstrom": 1.937}}, "largest_force_left_ev_angstrom": 0.02, "structure_from_learned_potential": {"lattice_angstrom": [[11.119, 0.0, 0.0], [0.0, 11.119, 0.0], [0.0, 0.0, 11.119]], "sites_fractional": [["O", 0.1605, 0.0445, 0.3708], ["O", 0.8073, 0.8408, 0.9026], ["O", 0.9247, 0.1959, 0.3383], ["O", 0.0422, 0.5953, 0.7707], ["N", 0.1154, 0.4172, 0.9428], ["O", 0.381, 0.3434, 0.8039], ["Ti", 0.0803, 0.6583, 0.2736], ["Ti", 0.178, 0.6818, 0.7384], ["Ti", 0.8212, 0.1413, 0.1874], ["O", 0.1228, 0.3382, 0.219], ["Ti", 0.9548, 0.477, 0.8724], ["O", 0.1724, 0.401, 0.6833], ["N", 0.0541, 0.3981, 0.4772], ["Ti", 0.8772, 0.7467, 0.0084], ["Ti", 0.8664, 0.9069, 0.3085], ["O", 0.8493, 0.3298, 0.1903], ["Ti", 0.6184, 0.7852, 0.4992], ["O", 0.4229, 0.7994, 0.8907], ["O", 0.1301, 0.7151, 0.1288], ["O", 0.9186, 0.9557, 0.4656], ["Ti", 0.9281, 0.0494, 0.6246], ["Ti", 0.5222, 0.2911, 0.7442], ["Ti", 0.1001, 0.9236, 0.4492], ["O", 0.5697, 0.9372, 0.5578], ["N", 0.278, 0.2529, 0.4778], ["N", 0.6264, 0.4368, 0.1089], ["Ti", 0.5736, 0.0189, 0.1246], ["O", 0.56, 0.4224, 0.355], ["O", 0.2599, 0.6217, 0.8831], ["N", 0.9665, 0.5304, 0.245], ["Ta", 0.9921, 0.3715, 0.3157], ["O", 0.4355, 0.0332, 0.1965], ["O", 0.4791, 0.0474, 0.9819], ["O", 0.6062, 0.8583, 0.1149], ["Ti", 0.7468, 0.6459, 0.6744], ["O", 0.8117, 0.0258, 0.7572], ["Ti", 0.442, 0.9557, 0.8403], ["N", 0.0336, 0.8165, 0.3176], ["O", 0.7602, 0.1021, 0.5607], ["Ta", 0.3071, 0.6516, 0.4914], ["O", 0.7334, 0.6401, 0.0502], ["O", 0.8476, 0.0963, 0.025], ["O", 0.0881, 0.9841, 0.6089], ["Ti", 0.1402, 0.2775, 0.5747], ["Ti", 0.5763, 0.2982, 0.2199], ["Ti", 0.0137, 0.5043, 0.6158], ["Ta", 0.6685, 0.5095, 0.9211], ["O", 0.4564, 0.2312, 0.3354], ["O", 0.2686, 0.1784, 0.1897], ["O", 0.8086, 0.3842, 0.4577], ["Ti", 0.0781, 0.8887, 0.153], ["O", 0.9944, 0.8795, 0.0084], ["Ti", 0.2477, 0.3309, 0.1084], ["Ti", 0.1749, 0.9994, 0.7678], ["O", 0.9571, 0.0066, 0.2106], ["O", 0.348, 0.6693, 0.6806], ["O", 0.6447, 0.6106, 0.5386], ["O", 0.4877, 0.5483, 0.9559], ["N", 0.7342, 0.5722, 0.284], ["O", 0.2609, 0.2267, 0.9789], ["O", 0.7009, 0.8083, 0.3554], ["O", 0.419, 0.3466, 0.1475], ["Ti", 0.8019, 0.2188, 0.4485], ["Ti", 0.656, 0.0151, 0.6841], ["O", 0.8782, 0.5919, 0.5859], ["O", 0.2158, 0.9579, 0.1195], ["O", 0.825, 0.4334, 0.9796], ["O", 0.2777, 0.5075, 0.104], ["O", 0.7344, 0.7984, 0.6334], ["O", 0.7381, 0.0115, 0.2467], ["Ti", 0.6917, 0.4975, 0.421], ["Ti", 0.3087, 0.1382, 0.3536], ["O", 0.2747, 0.0102, 0.9008], ["O", 0.5943, 0.9167, 0.7971], ["O", 0.3896, 0.0193, 0.4299], ["O", 0.6369, 0.3706, 0.831], ["O", 0.8416, 0.7892, 0.1718], ["O", 0.6932, 0.2202, 0.3323], ["Ti", 0.8911, 0.9901, 0.9098], ["O", 0.5117, 0.647, 0.1964], ["O", 0.5938, 0.6175, 0.7825], ["Ti", 0.1592, 0.5714, 0.0038], ["O", 0.2381, 0.8334, 0.4984], ["Ti", 0.2194, 0.3151, 0.824], ["O", 0.2251, 0.63, 0.3445], ["O", 0.8037, 0.5846, 0.8265], ["O", 0.9413, 0.4004, 0.731], ["O", 0.0217, 0.0408, 0.8192], ["O", 0.3509, 0.9626, 0.6936], ["Ti", 0.3924, 0.9068, 0.5368], ["Ti", 0.4296, 0.3439, 0.4601], ["Ti", 0.8111, 0.4832, 0.1522], ["Ti", 0.4679, 0.51, 0.1155], ["O", 0.1503, 0.8318, 0.7759], ["Ta", 0.6669, 0.7216, 0.2014], ["O", 0.3704, 0.4975, 0.4856], ["O", 0.9852, 0.6185, 0.9865], ["O", 0.6446, 0.1781, 0.1219], ["O", 0.5319, 0.3268, 0.5869], ["O", 0.189, 0.182, 0.7303], ["O", 0.9787, 0.1924, 0.5818], ["Ti", 0.3188, 0.0733, 0.0627], ["O", 0.1469, 0.6276, 0.5765], ["Ti", 0.4321, 0.6558, 0.8265], ["N", 0.455, 0.7529, 0.4749], ["O", 0.5486, 0.1297, 0.7412]]}, "structure_after_r2scan": {"lattice_angstrom": [[10.924, -0.032, 0.112], [-0.032, 11.403, -0.243], [0.112, -0.243, 11.086]], "sites_fractional": [["O", 0.1702, 0.0348, 0.3747], ["O", 0.7946, 0.8419, 0.9006], ["O", 0.9167, 0.1986, 0.3249], ["O", 0.0437, 0.5972, 0.7912], ["N", 0.105, 0.4122, 0.9327], ["O", 0.3776, 0.3437, 0.8012], ["Ti", 0.0972, 0.6617, 0.2703], ["Ti", 0.1777, 0.6855, 0.7488], ["Ti", 0.8031, 0.1437, 0.1878], ["O", 0.1117, 0.3316, 0.2173], ["Ti", 0.9462, 0.4727, 0.8716], ["O", 0.1681, 0.3958, 0.6857], ["N", 0.0583, 0.4004, 0.4804], ["Ti", 0.8613, 0.736, 0.9913], ["Ti", 0.8725, 0.8998, 0.2961], ["O", 0.8471, 0.3555, 0.1924], ["Ti", 0.6294, 0.7831, 0.5063], ["O", 0.4293, 0.7993, 0.8942], ["O", 0.1404, 0.7112, 0.1208], ["O", 0.9176, 0.9591, 0.4548], ["Ti", 0.9226, 0.0531, 0.6008], ["Ti", 0.5217, 0.2963, 0.7349], ["Ti", 0.1061, 0.9192, 0.4489], ["O", 0.5829, 0.9346, 0.5622], ["N", 0.2797, 0.2528, 0.4734], ["N", 0.609, 0.4324, 0.094], ["Ti", 0.5679, 0.0146, 0.1389], ["O", 0.5637, 0.4252, 0.3498], ["O", 0.2596, 0.623, 0.8885], ["N", 0.9822, 0.5352, 0.2576], ["Ta", 0.9857, 0.3786, 0.321], ["O", 0.4254, 0.0313, 0.2102], ["O", 0.4798, 0.0379, 0.9948], ["O", 0.5923, 0.8559, 0.1301], ["Ti", 0.7509, 0.6438, 0.6799], ["O", 0.829, 0.0241, 0.7466], ["Ti", 0.4432, 0.9487, 0.8459], ["N", 0.0358, 0.8128, 0.3133], ["O", 0.755, 0.1137, 0.5564], ["Ta", 0.314, 0.6525, 0.4982], ["O", 0.7166, 0.6416, 0.0497], ["O", 0.8394, 0.0846, 0.0256], ["O", 0.078, 0.9826, 0.6139], ["Ti", 0.1382, 0.277, 0.5709], ["Ti", 0.5739, 0.311, 0.2109], ["Ti", 0.0223, 0.5041, 0.6197], ["Ta", 0.6608, 0.5084, 0.9248], ["O", 0.4598, 0.2333, 0.3309], ["O", 0.267, 0.1768, 0.191], ["O", 0.816, 0.3898, 0.4466], ["Ti", 0.0801, 0.8748, 0.1378], ["O", 0.9912, 0.8539, 0.9965], ["Ti", 0.2442, 0.3246, 0.1149], ["Ti", 0.1718, 0.0019, 0.7697], ["O", 0.9639, 0.9902, 0.2007], ["O", 0.3503, 0.6703, 0.6866], ["O", 0.6546, 0.6094, 0.535], ["O", 0.4794, 0.5524, 0.9583], ["N", 0.7406, 0.5786, 0.2759], ["O", 0.2583, 0.2283, 0.9796], ["O", 0.7048, 0.8082, 0.357], ["O", 0.4088, 0.3553, 0.1632], ["Ti", 0.7976, 0.2261, 0.4439], ["Ti", 0.6614, 0.027, 0.6854], ["O", 0.8884, 0.594, 0.5943], ["O", 0.2152, 0.9542, 0.1072], ["O", 0.8144, 0.4302, 0.9756], ["O", 0.2639, 0.4991, 0.1015], ["O", 0.7405, 0.7904, 0.6422], ["O", 0.735, 0.0129, 0.243], ["Ti", 0.6982, 0.5021, 0.4105], ["Ti", 0.3208, 0.1316, 0.3513], ["O", 0.2838, 0.021, 0.8953], ["O", 0.602, 0.9353, 0.801], ["O", 0.4015, 0.0292, 0.4444], ["O", 0.6376, 0.3797, 0.8159], ["O", 0.8341, 0.7869, 0.161], ["O", 0.6915, 0.2266, 0.3266], ["Ti", 0.8899, 0.9809, 0.9106], ["O", 0.5046, 0.6406, 0.2067], ["O", 0.5932, 0.6127, 0.7818], ["Ti", 0.1511, 0.5617, 0.0004], ["O", 0.244, 0.8343, 0.4991], ["Ti", 0.2145, 0.3091, 0.8238], ["O", 0.2389, 0.6364, 0.3464], ["O", 0.8057, 0.5992, 0.8421], ["O", 0.9301, 0.4061, 0.7249], ["O", 0.0397, 0.0369, 0.8599], ["O", 0.3609, 0.954, 0.6956], ["Ti", 0.4004, 0.91, 0.5373], ["Ti", 0.4277, 0.3466, 0.4551], ["Ti", 0.8406, 0.5048, 0.1468], ["Ti", 0.4553, 0.5105, 0.1165], ["O", 0.1535, 0.8361, 0.7754], ["Ta", 0.6574, 0.7221, 0.2044], ["O", 0.3718, 0.5005, 0.4859], ["O", 0.9665, 0.5959, 0.0183], ["O", 0.6384, 0.176, 0.123], ["O", 0.5337, 0.3267, 0.5769], ["O", 0.1823, 0.179, 0.7248], ["O", 0.98, 0.193, 0.5637], ["Ti", 0.3153, 0.0728, 0.0615], ["O", 0.1504, 0.6284, 0.586], ["Ti", 0.4329, 0.6548, 0.8309], ["N", 0.4638, 0.7524, 0.4819], ["O", 0.5557, 0.1422, 0.7391]]}, "run_times": ["r²SCAN and HSE06 on the channel's crystal in our DFT code (8 atoms): 8 s on 16 vCPUs (Intel Xeon).", "melt and quench of the insulator on the channel with PET-MAD, 10 runs (277 atoms): 1,419 to 4,903 s each on 16 vCPUs (AMD EPYC).", "r²SCAN relaxation of the stack in our DFT code, 10 runs (373 atoms): 224 to 1,053 s each on 16 vCPUs (AMD EPYC, Intel Xeon).", "melt, quench and vibrations of the glass with PET-MAD, on its energy's gradient, 6 runs (106 atoms): 3,143 to 3,924 s each on 4 vCPUs (AMD EPYC).", "r²SCAN relaxation of the glass in our DFT code, 6 runs (106 atoms): 143 to 708 s each on 16 vCPUs (AMD EPYC, Intel Xeon).", "levels of the glass in our DFT code, once with HSE06 and twice with dielectric-dependent PBE0, 6 runs (106 atoms): 337 to 594 s each on 16 vCPUs (AMD EPYC)."]}